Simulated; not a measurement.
{"series": "Capture at the levels of Ga_Al–O_i in α-Al₂O₃", "what_changes": "the charge", "about": "These values are gathered from the members' own records, and the series may have further members that aren't given here. A pair of members is compared in the methods that have both. The methods disagree on it if two put it in opposite orders, each by more than any stated margin, and it's otherwise too close to tell if one is within that margin. Signs are counted likewise. A percentage is null where the mean size is within the margin. Agreement between methods doesn't show that they're right.", "quantities": [{"quantity": "the level above the valence band, in eV", "methods_and_checks": ["DFT, in supercells of 120 to 224 sites, with the screened hybrid HSE06, r²SCAN with 1/ε∞ of exact exchange (DD-r²SCAN), the middle-range hybrid HISS and plain r²SCAN. Each has its own band edges and its own curves, along the line between the two charges' minima. A small v is a vacancy. HSE06's levels passed their lab check, missing 55 measured ones, mostly in Si, Ge and GaN, by 0.13 eV on average (10% of the gap), while HISS's and r²SCAN's failed it. HSE06's differences within a host missed by 0.14 eV, nearly their own mean size, its only three in oxides were about 0.4 eV too shallow, and no gate oxide or silicon nitride was checked."], "members": [{"member": "(+2/+1)", "note": "Its own record has further notes. It's outside the gap in r²SCAN.", "HSE06": 0.18, "DD-r²SCAN": 1.33, "HISS": 0.77, "r²SCAN": -0.46}, {"member": "(+1/0)", "note": "Its own record has further notes.", "HSE06": 1.35, "DD-r²SCAN": 2.33, "HISS": 1.85, "r²SCAN": 0.65}, {"member": "(-1/-2)", "note": "-1 is never the stable charge.", "HSE06": 3.79, "DD-r²SCAN": 4.82, "HISS": 4.28, "r²SCAN": 3.1}], "agreement": {"margin": 0.03, "all methods": {"on_each_pair's_order": {"agree": 3, "disagree": 0}}, "DD-r²SCAN against HSE06": {"on_each_member's_sign": {"agree": 3, "disagree": 0}, "on_each_pair's_order": {"agree": 3, "disagree": 0}, "mean_difference": 1.05, "mean_absolute_difference_as_percent_of_the_mean_size": 59.4, "mean_absolute_difference_in_changes_between_members_as_percent_of_their_mean_size": 4.7}, "HISS against HSE06": {"on_each_member's_sign": {"agree": 3, "disagree": 0}, "on_each_pair's_order": {"agree": 3, "disagree": 0}, "mean_difference": 0.527, "mean_absolute_difference_as_percent_of_the_mean_size": 29.7, "mean_absolute_difference_in_changes_between_members_as_percent_of_their_mean_size": 2.8}, "r²SCAN against HSE06": {"on_each_pair's_order": {"agree": 3, "disagree": 0}, "mean_difference": -0.677, "mean_absolute_difference_as_percent_of_the_mean_size": 38.2, "mean_absolute_difference_in_changes_between_members_as_percent_of_their_mean_size": 1.7}}}, {"quantity": "the mean of the two charges' relaxation energies, in eV", "methods_and_checks": ["DFT, in supercells of 120 to 224 sites, with the screened hybrid HSE06, r²SCAN with 1/ε∞ of exact exchange (DD-r²SCAN), the middle-range hybrid HISS and plain r²SCAN. Each has its own band edges and its own curves, along the line between the two charges' minima. A small v is a vacancy. These missed their lab check: 20 in HSE06, mostly in GaN, were too large by 0.17 eV on average (53% of their mean), as an offset and not a factor, though changes within a host were good to 28%."], "members": [{"member": "(+2/+1)", "note": "Its own record has further notes. HSE06's, HISS's and r²SCAN's rest on an extended curve.", "DD-r²SCAN": 2.03, "HISS": 2.3}, {"member": "(+1/0)", "note": "Its own record has further notes. r²SCAN's rests on an extended curve.", "HSE06": 1.66, "DD-r²SCAN": 1.85, "HISS": 1.86, "r²SCAN": 1.42}, {"member": "(-1/-2)", "note": "-1 is never the stable charge.", "HSE06": 2.62, "DD-r²SCAN": 2.9, "HISS": 2.88, "r²SCAN": 2.4}]}, {"quantity": "the classical barrier to capturing a hole, in eV, where the level is in the gap and the curves give one under 2.5", "methods_and_checks": ["DFT, in supercells of 120 to 224 sites, with the screened hybrid HSE06, r²SCAN with 1/ε∞ of exact exchange (DD-r²SCAN), the middle-range hybrid HISS and plain r²SCAN. Each has its own band edges and its own curves, along the line between the two charges' minima. A small v is a vacancy. These missed their lab check: half of 16 in HSE06 were 0.12 to 2.3 eV where the measured activation energy is under 0.09, so a high one doesn't show that the real capture is slow."], "members": [{"member": "(+2/+1)", "note": "Its own record has further notes. HSE06's, DD-r²SCAN's and HISS's rest on an extended curve."}, {"member": "(+1/0)", "note": "Its own record has further notes. HSE06's, DD-r²SCAN's and r²SCAN's rest on an extended curve.", "HSE06": 0.01, "DD-r²SCAN": 0.08, "HISS": 0.0, "r²SCAN": 0.08}, {"member": "(-1/-2)", "note": "-1 is never the stable charge. HSE06's and HISS's rest on an extended curve."}]}]}